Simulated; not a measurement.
{"formula": "GaIrS", "space_group": "Pmn2_1", "property": "surface energy and band edges", "of": {"face": "(0 1 1)", "terminations": ["Ga, with S at 0.33 Å beneath it as cut", "S, with Ir at 0.73 Å beneath it as cut"]}, "method": {"name": "r²SCAN on a slab, with HSE06 for the band edges that are marked so", "program": "dft", "known_error": "In our tests on ten faces, ionisation energies were on average 0.4 eV off in HSE06 and 0.8 in r²SCAN, and up to 1.1 and 1.7 too low (MgO), and seven faces' affinities 0.3 and 0.4 eV off on average, and up to 0.9 and 1.2; the surface energy is untested."}, "notes": ["The band edges given are the crystal's own.", "The surface stress is rough: in our test on one face of a metal, it went from 0.8 to 1.9 N/m with the mesh and the thickness.", "The cut breaks 8.3 Ga–Ir (2.58 Å), 4.2 Ga–S (2.47 Å) and 4.2 Ir–S (2.47 Å) bonds per nm², for the two new faces together.", "The slab's two sides differ, so its energy and stress are their means, and any pair of numbers is in the order of the terminations.", "The slab is bare and stoichiometric. A learned potential (PET-OMat) chose its cut and starting positions, from which r²SCAN relaxed it, with its middle held. A reconstruction may have been missed.", "The remaining notes are on the crystal's structure and ground state.", "With spin–orbit coupling a gap in r²SCAN is usually too narrow, so it needn't be nearer the real one than the gap without."], "caution": "Some of these results are doubtful; see the notes after them.", "values": {"mean_surface_energy_J_per_m2": 1.49, "ionisation_energy_eV": [5.58, 5.53], "electron_affinity_eV": [4.73, 4.68], "ionisation_energy_hse06_eV": [5.8, 5.74], "electron_affinity_hse06_eV": [4.54, 4.48], "work_function_eV": [5.02, 4.98], "mean_tensile_surface_stress_averaged_over_directions_N_per_m": 0.2, "outer_atoms_move_out_from_slab_middle_A": [{"Ga": 0.1}, {"S": -0.11}]}, "structure": {"cell": {"a": 2.924, "b": 5.437, "c": 6.151}, "sites": [["Ga", "2a", 0, 0.0778, 0], ["Ir", "2a", 0, 0.2789, 0.3561], ["S", "2a", 0, 0.4225, 0.7376]], "relaxed_in": "r²SCAN", "starting_structure": "a calculated one from the Alexandria database", "slab": {"atoms": 36, "thickness_A": 24.4, "surface_cell": {"a": 2.92, "b": 8.21, "gamma": 90.0}}}, "ground_state": {"method": "r²SCAN", "program": "dft", "energy_above_hull_meV_per_atom": 64, "magnetic_order": "none"}, "notes_on_the_results": {"notes": ["The slab has no gap, because its faces have states of their own or charge passes between them. Moments or a larger reconstruction could open a gap and lower the energy.", "The band edges in HSE06 rest on its gap for the crystal, of 1.26 eV. In our tests on eight semiconductors of Ru or Ir, HSE06's gaps were 0.3 eV wider than measured on average, and r²SCAN's were the nearer in six.", "HSE06 was run on a mesh that is coarse for a slab with no gap, so its band edges are less sure.", "The values leave out spin–orbit coupling, which takes the crystal's gap from 0.85 to 0.69 eV, and can move both band edges.", "Another cut of this face gives 1.29 J/m², as the mean of its two sides.", "Another cut of this face gives 1.41 J/m², as the mean of its two sides.", "The remaining notes are on the crystal's structure and ground state.", "At its size, the gap in r²SCAN is typically 20 to 40% too narrow, by our tests, and can be under half the real one."]}, "run_times": {"this_property": ["The learned potential PET-OMat, first guess at the structure, which DFT may not use (6 atoms): 6 s on 4 vCPUs (AMD EPYC).", "The learned potential PET-OMat, screening and relaxations of candidate slabs, 4 runs (at most 128 atoms): from 26 s (1 face) to 2.8 min (14 faces) on 16 vCPUs, summing to 5.0 min.", "r²SCAN relaxation in a fixed cell, 13 runs (cell with vacuum): from 23 s (24 atoms, 32 k-points, 6 steps) to 4.6 min (72 atoms, 35 k-points, 6 steps) on 16 vCPUs (Intel Xeon), summing to 22 min.", "r²SCAN single point, 21 runs: from 12 s (6 atoms, 2,090 k-points) to 9.8 min (72 atoms, 70 k-points, cell with vacuum) on 16 vCPUs, summing to 38 min.", "r²SCAN single point, 10 runs: from 10 s (6 atoms, 350 k-points) to 55 s (24 atoms, 50 k-points, cell with vacuum) on 4 vCPUs (Intel Xeon), summing to 4.3 min.", "r²SCAN single point with band energies, 2 runs (cell with vacuum): 36 s (42 atoms, 25 k-points, bands at 16 k-points) and 37 s (24 atoms, 50 k-points, bands at 34 k-points) on 16 vCPUs (Intel Xeon).", "r²SCAN single point with band energies, 2 runs (6 atoms, bands at 1 k-point): 5 s (225 k-points) and 6 s (250 k-points) on 4 vCPUs (Intel Xeon).", "HSE06 single point with band energies (6 atoms, 225 k-points, bands at 8 k-points): 25 s on 16 vCPUs (Intel Xeon).", "HSE06 single point (6 atoms, 225 k-points): 46 s on 16 vCPUs (AMD EPYC).", "HSE06 single point, 5 runs (cell with vacuum): from 39 s (18 atoms, 18 k-points) to 7.0 min (48 atoms, 12 k-points) on 16 vCPUs (Intel Xeon), summing to 15 min.", "Together these used 22 vCPU-hours.", "These runs were for 6 cuts of its faces together."]}}